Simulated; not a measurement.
{"formula": "KFeBr3", "space_group": "Pnma", "property": "magnetic ground state among collinear orders", "method": {"name": "r²SCAN+U+rVV10 (U = 2.5 eV on Fe)", "program": "dft", "known_error": "On oxides and halides with a U in our tests, it told rightly whether a magnet has a net moment or is an antiferromagnet in 158 of 184, missed measured ordered moments by 0.3 μB on average, and gave an order to 10 of 11 that really have none. Its competing phases and elements may have used one too. Put on one zero, their energies agreed within 0.13 meV per atom in nine of ten, but about one magnetic run in fifty ended in another state."}, "notes": ["The moments are spins alone, and a site's is that within a sphere whose radius is about 0.4 of its atom's shortest bond.", "A label such as Br1 counts that element's sites, in the structure's order.", "In our tests on five chlorides and bromides, the gap in r²SCAN with a U was up to 1.5 eV too narrow."], "caution": "Some of these results are doubtful; see the notes after them.", "structure": {"cell": {"a": 9.162, "b": 4.026, "c": 14.761}, "sites": [["K", "4c", 0.0624, 0.25, 0.1727], ["Fe", "4c", 0.3367, 0.25, 0.9472], ["Br", "4c", 0.222, 0.25, 0.792], ["Br", "4c", 0.3277, 0.25, 0.5071], ["Br", "4c", 0.4765, 0.25, 0.102]], "relaxed_in": "r²SCAN+U+rVV10 (U = 2.5 eV on Fe)", "starting_structure": "a calculated one from the Materials Project"}, "values": {"magnetic_order": "antiferromagnetic", "kind_of_order_is_decided_in_this_method": true, "net_moment_μB_per_formula_unit": 0.0, "site_moments_μB": {"Fe": [3.61, -3.61], "Br1": [0.04, -0.04], "Br2": [0.05, -0.05], "Br3": [0.07, -0.07]}, "list_of_orders": [{"order": "the ground state's order (spins opposed in none of the Fe–Fe pairs at 3.93 Å, none at 6.67 Å and all at 7.41 Å)", "energy_meV_per_magnetic_atom": -1.1}, {"order": "spins opposed in none of the Fe–Fe pairs at 3.93 Å, all at 6.67 Å and half at 7.41 Å", "energy_meV_per_magnetic_atom": -1.0}, {"order": "spins opposed in half of the Fe–Fe pairs at 3.93 Å, half at 6.67 Å and half at 7.41 Å", "energy_meV_per_magnetic_atom": -0.1}, {"order": "parallel spins", "energy_meV_per_magnetic_atom": 0}, {"order": "spins opposed in all of the Fe–Fe pairs at 3.93 Å, all at 6.67 Å and all at 7.41 Å", "energy_meV_per_magnetic_atom": 0.1}]}, "ground_state": {"method": "r²SCAN+U+rVV10", "program": "dft", "energy_above_hull_meV_per_atom": 0}, "notes_on_the_results": {"notes": ["By their coarse meshes of k-points, the list's energies can be several meV off.", "Spins are parallel out to 6.92 Å, and opposed in all of the Fe–Fe pairs at 7.41 Å and in all at 7.81 Å. The spins form (100) layers 1.6 to 3.0 Å apart, two up and two down.", "This is the lowest state found from 11 collinear starts. The list's distances and energies, per Fe, are from rougher runs with fewer k-points, on the structure relaxed from parallel spins. With the full k-points, and relaxed only where that promised a gain, this state lies 1.1 meV per Fe below parallel spins. Relaxing this order promised next to no gain, so its structure is the one to which the parallel start relaxed. The list leaves out further states, from +0.4 up.", "The electrons with a U may settle in several states, and this is the lowest that a search found in this cell."]}}